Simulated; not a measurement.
{"series": "Core levels after adsorption of the compounds MF4 on Mo(110), with half a layer of O in threefold hollows (2×1)", "what_changes": "the central atom M", "about": "These values are gathered from the members' own records, and the series may have further members that aren't given here. A pair of members is compared in the methods that have both. The methods disagree on it if two put it in opposite orders, each by more than any stated margin, and it's otherwise too close to tell if one is within that margin. Signs are counted likewise. A percentage is null where the mean size is within the margin. Agreement between methods doesn't show that they're right.", "quantities": [{"quantity": "shift of the named atom's line from the free molecule's, in eV", "methods_and_checks": ["Plane-wave PAW DFT in VASP 6.6.1, as the difference of total energies with and without a core hole, corrected on a surface for the hole's periodic images. Each functional takes the same structure, which r²SCAN+rVV10 in our DFT code relaxed, mostly from a learned potential's proposal. Each element's binding energies are tied to one measured line, so the functionals' agreement on their size shows little, and it's their changes between members that test them. The runs have a frozen core, and on our test molecules r²SCAN's 2p shifts of Al, Si, P and S were on average 6 to 7% larger than all-electron PySCF's, by up to 0.6 eV, and some metals' were off by as large a share or more. A small shift whose initial- and final-state parts nearly cancel can be off by a larger one. A member with unlike atoms of an element gives the sort that its note names. Unless the quantity names an element, that atom can be of another element from one member to the next, as the one that binds comes first. Outside metals each face has its own zero, its vacuum level, so a change of binding energy between faces includes that of their potentials, and spectra wouldn't show it as it stands. Members can differ in their site and coverage, and their own records have the known errors."], "members": [{"member": "SiF4", "note": "2p3/2 of Si in SiF4, bonded to 4 F, and to O of the surface; counted from free SiF4's Si bonded to 4 F; its own record has a doubt; its sort is unchecked against measurements", "r²SCAN": -3.36, "RPBE": -3.4, "PBEsol": -3.33}, {"member": "HfF4", "note": "4f7/2 of Hf in HfF4, bonded to 4 F, and to 2 O of the surface; counted from free HfF4's Hf bonded to 4 F; its sort is unchecked against measurements", "r²SCAN": -3.01, "RPBE": -3.03, "PBEsol": -2.99}], "agreement": {"margin": 0.1, "all methods": {"on_each_member's_sign": {"agree": 2, "disagree": 0}, "on_each_pair's_order": {"agree": 1, "disagree": 0}}, "RPBE against r²SCAN": {"on_each_member's_sign": {"agree": 2, "disagree": 0}, "on_each_pair's_order": {"agree": 1, "disagree": 0}, "mean_difference": -0.03, "mean_absolute_difference_as_percent_of_the_mean_size": 0.9, "mean_absolute_difference_in_changes_between_members_as_percent_of_their_mean_size": 5.7}, "PBEsol against r²SCAN": {"on_each_member's_sign": {"agree": 2, "disagree": 0}, "on_each_pair's_order": {"agree": 1, "disagree": 0}, "mean_difference": 0.025, "mean_absolute_difference_as_percent_of_the_mean_size": 0.8, "mean_absolute_difference_in_changes_between_members_as_percent_of_their_mean_size": 2.9}}}, {"quantity": "F 1s binding energy from the Fermi level, in eV", "methods_and_checks": ["Plane-wave PAW DFT in VASP 6.6.1, as the difference of total energies with and without a core hole, corrected on a surface for the hole's periodic images. Each functional takes the same structure, which r²SCAN+rVV10 in our DFT code relaxed, mostly from a learned potential's proposal. Each element's binding energies are tied to one measured line, so the functionals' agreement on their size shows little, and it's their changes between members that test them. The runs have a frozen core, and on our test molecules r²SCAN's 2p shifts of Al, Si, P and S were on average 6 to 7% larger than all-electron PySCF's, by up to 0.6 eV, and some metals' were off by as large a share or more. A small shift whose initial- and final-state parts nearly cancel can be off by a larger one. A member with unlike atoms of an element gives the sort that its note names. Unless the quantity names an element, that atom can be of another element from one member to the next, as the one that binds comes first. Outside metals each face has its own zero, its vacuum level, so a change of binding energy between faces includes that of their potentials, and spectra wouldn't show it as it stands. Members can differ in their site and coverage, and their own records have the known errors."], "members": [{"member": "SiF4", "note": "1s of F in SiF4, bonded to Si, and to Mo of the surface; its own record has a doubt; its sort is unchecked against measurements", "r²SCAN": 684.55, "RPBE": 684.48, "PBEsol": 684.57}, {"member": "HfF4", "note": "1s of F in HfF4, bonded to Hf, and to Mo of the surface; its sort is unchecked against measurements", "r²SCAN": 684.6, "RPBE": 684.51, "PBEsol": 684.56}], "agreement": {"margin": 0.1, "all methods": {"on_each_member's_sign": {"agree": 2, "disagree": 0}, "on_each_pair's_order": {"agree": 0, "disagree": 0, "too_close_to_tell": 1}}, "RPBE against r²SCAN": {"on_each_member's_sign": {"agree": 2, "disagree": 0}, "on_each_pair's_order": {"agree": 0, "disagree": 0, "too_close_to_tell": 1}, "mean_difference": -0.08, "mean_absolute_difference_as_percent_of_the_mean_size": 0.0, "mean_absolute_difference_in_changes_between_members_as_percent_of_their_mean_size": null}, "PBEsol against r²SCAN": {"on_each_member's_sign": {"agree": 2, "disagree": 0}, "on_each_pair's_order": {"agree": 0, "disagree": 0, "too_close_to_tell": 1}, "mean_difference": -0.01, "mean_absolute_difference_as_percent_of_the_mean_size": 0.0, "mean_absolute_difference_in_changes_between_members_as_percent_of_their_mean_size": null}}}, {"quantity": "shift from the substrate's own line, of a surface atom that the species has changed, in eV", "methods_and_checks": ["Plane-wave PAW DFT in VASP 6.6.1, as the difference of total energies with and without a core hole, corrected on a surface for the hole's periodic images. Each functional takes the same structure, which r²SCAN+rVV10 in our DFT code relaxed, mostly from a learned potential's proposal. Each element's binding energies are tied to one measured line, so the functionals' agreement on their size shows little, and it's their changes between members that test them. The runs have a frozen core, and on our test molecules r²SCAN's 2p shifts of Al, Si, P and S were on average 6 to 7% larger than all-electron PySCF's, by up to 0.6 eV, and some metals' were off by as large a share or more. A small shift whose initial- and final-state parts nearly cancel can be off by a larger one. A member with unlike atoms of an element gives the sort that its note names. Unless the quantity names an element, that atom can be of another element from one member to the next, as the one that binds comes first. Outside metals each face has its own zero, its vacuum level, so a change of binding energy between faces includes that of their potentials, and spectra wouldn't show it as it stands. Members can differ in their site and coverage, and their own records have the known errors."], "members": [{"member": "SiF4", "note": "3d5/2 of surface Mo bonded to O and 10 Mo, and to F of the species; its own record has a doubt; its sort is unchecked against measurements", "r²SCAN": 0.31, "RPBE": 0.26, "PBEsol": 0.27}, {"member": "HfF4", "note": "3d5/2 of surface Mo bonded to O and 10 Mo, and to F of the species; its sort is unchecked against measurements", "r²SCAN": 0.24, "RPBE": 0.19, "PBEsol": 0.2}], "agreement": {"margin": 0.1, "all methods": {"on_each_member's_sign": {"agree": 2, "disagree": 0}, "on_each_pair's_order": {"agree": 0, "disagree": 0, "too_close_to_tell": 1}}, "RPBE against r²SCAN": {"on_each_member's_sign": {"agree": 2, "disagree": 0}, "on_each_pair's_order": {"agree": 0, "disagree": 0, "too_close_to_tell": 1}, "mean_difference": -0.05, "mean_absolute_difference_as_percent_of_the_mean_size": 18.2, "mean_absolute_difference_in_changes_between_members_as_percent_of_their_mean_size": null}, "PBEsol against r²SCAN": {"on_each_member's_sign": {"agree": 2, "disagree": 0}, "on_each_pair's_order": {"agree": 0, "disagree": 0, "too_close_to_tell": 1}, "mean_difference": -0.04, "mean_absolute_difference_as_percent_of_the_mean_size": 14.5, "mean_absolute_difference_in_changes_between_members_as_percent_of_their_mean_size": null}}}]}